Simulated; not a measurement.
{"formula": "MnPdCuAu", "space_group": "I-4m2", "property": "plasma frequency and Fermi velocity", "method": {"name": "r²SCAN", "program": "The DFT code and BoltzTraP2 26.3.1", "known_error": "In our tests on 28 metals, its plasma frequencies missed the measured ones by 13% in the median and were mostly too high, most of all in the magnets Fe and FeSn, at 1.7 and 2.6 times the measured."}, "notes": ["BoltzTraP2 interpolated the bands from 175 irreducible k-points. The sums over the Fermi surface are at 300 K, without spin–orbit coupling. The plasma frequency is Drude's, unscreened. All electrons are taken to have one mean free path λ, which isn't calculated. Correlations that make electrons heavier are left out.", "These are the figures of the magnetic order that is given, and can change much with that order.", "The remaining notes are on the crystal's structure and ground state.", "r²SCAN can give a metal moments that are too large, or that the real one lacks, and can choose the wrong order."], "caution": "The crystal's structure or ground state is in some doubt; see the notes after the results.", "values": {"plasma_frequency_eV": 4.04, "rms_fermi_velocity_1e5_m_per_s": 6.2, "resistivity_times_mean_free_path_1e-16_ohm_m2": 20.6, "lowest_plasma_frequency_eV": 4.03, "highest_plasma_frequency_eV": 4.05, "resistivity_times_mean_free_path_along_best_axis_1e-16_ohm_m2": 18.7, "resistivity_times_mean_free_path_along_worst_axis_1e-16_ohm_m2": 21.7}, "structure": {"cell": {"a": 3.972, "c": 7.408}, "sites": [["Mn", "2a", 0, 0, 0], ["Pd", "2c", 0, 0.5, 0.25], ["Cu", "2b", 0, 0, 0.5], ["Au", "2d", 0, 0.5, 0.75]], "relaxed_in": "r²SCAN", "starting_structure": "a calculated one from the Alexandria database"}, "ground_state": {"method": "r²SCAN", "program": "dft", "energy_above_hull_meV_per_atom": 0, "magnetic_order": "antiferromagnetic"}, "notes_on_the_results": {"notes": ["The plasma frequency is 4.03 eV in the ab plane and 4.05 along c, with a root mean square of 4.04. On their own k-mesh, these sums have 0.24 states per eV and atom at the Fermi level.", "The resistivity times λ is 21.7 × 10⁻¹⁶ Ω m² in the ab plane and 18.7 along c, with a harmonic mean of 20.6.", "The remaining notes are on the crystal's structure and ground state.", "The crystal's relaxation began in space group F-43m with 4 atoms in the primitive cell, and didn't keep that symmetry.", "Against the structure on which the magnetic orders were first compared, the lowest one's relaxation strains the crystal by up to 18.1%."]}, "run_times": {"this_property": ["r²SCAN single point with band energies, 3 runs (8 atoms, 2,048 k-points, spin-polarised): from 34 s (bands at 75 k-points) to 51 s (bands at 320 k-points) on 16 vCPUs (AMD EPYC), summing to 2.0 min.", "BoltzTraP2, band interpolation and Boltzmann transport, 2 runs (8 atoms, 12 bands): 27 s (75 irreducible k-points) and 31 s (175 irreducible k-points) on 4 vCPUs (AMD EPYC).", "Together these used 37 vCPU-minutes."]}}